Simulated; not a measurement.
{"formula": "NbRhP", "space_group": "Pnma", "property": "surface energy and work function", "of": {"face": "(1 0 0)", "termination": "Nb, with Rh at 0.75 Å beneath it as cut"}, "method": {"name": "r²SCAN on a slab", "program": "dft", "known_error": "In our r²SCAN tests, work functions were 0.2 eV too low on average and up to 0.7 (37 faces of 16 crystals), and five elements' mean surface energies within 21% of measurement; compounds' are untested."}, "notes": ["The surface stress is rough: in our test on one face of a metal, it went from 0.8 to 1.9 N/m with the mesh and the thickness.", "The cut breaks 22.4 Nb–Rh (2.92 to 2.93 Å), 14.9 Nb–Nb (3.06 to 3.39 Å), 14.9 Nb–P (2.67 Å), 7.5 Rh–P (2.48 Å) and 7.5 Rh–Rh (2.80 Å) bonds per nm², for the two new faces together.", "The slab is bare and stoichiometric. A learned potential (PET-OMat) chose its cut and starting positions, from which r²SCAN relaxed it. A reconstruction may have been missed, and no other thickness was tried."], "structure": {"cell": {"a": 6.352, "b": 3.744, "c": 7.156}, "sites": [["Nb", "4c", 0.0304, 0.25, 0.1665], ["Rh", "4c", 0.1483, 0.25, 0.5612], ["P", "4c", 0.2653, 0.25, 0.874]], "relaxed_in": "r²SCAN", "starting_structure": "a calculated one from the Materials Project", "slab": {"atoms": 24, "thickness_A": 12.7, "surface_cell": {"a": 3.74, "b": 7.16, "gamma": 90.0}}}, "values": {"surface_energy_J_per_m2": 2.2, "work_function_eV": 3.61, "tensile_surface_stress_averaged_over_directions_N_per_m": -1.4, "outer_atoms_move_out_from_slab_middle_A": {"Nb": -0.42}}, "ground_state": {"method": "r²SCAN", "program": "dft", "energy_above_hull_meV_per_atom": 0, "magnetic_order": "none"}, "run_times": {"this_property": ["The learned potential PET-OMat, first guess at the structure, which DFT may not use (12 atoms): 9 s on 4 vCPUs (Intel Xeon).", "The learned potential PET-OMat, screening and relaxations of candidate slabs, 3 runs (at most 112 atoms): from 51 s (1 face) to 2.3 min (13 faces) on 16 vCPUs, summing to 4.1 min.", "r²SCAN relaxation in a fixed cell, 3 runs (cell with vacuum, 7 steps): from 52 s (24 atoms, 60 k-points) to 2.1 min (60 atoms, 24 k-points) on 16 vCPUs (AMD EPYC), summing to 3.9 min.", "r²SCAN single point, 6 runs: from 20 s (12 atoms, 1,350 k-points) to 81 s (60 atoms, 48 k-points, cell with vacuum) on 16 vCPUs (AMD EPYC), summing to 3.8 min.", "Together these used 3.2 vCPU-hours.", "These runs were for 3 cuts of its faces together."]}}